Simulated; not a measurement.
{"formula": "SrY2O4", "space_group": "Pnma", "property": "point defect", "of": {"defect": "Sr on Y's site", "site": ["Y", "4c", 0.0769, 0.25, 0.3879]}, "method": {"name": "HSE06 supercell at one k-point, with the atoms relaxed from where r²SCAN left them after a search in PBEsol, and corrected for its size, with r²SCAN's changes of energy in a larger supercell of 168 atoms", "program": "VASP 6.6.1, with our DFT code for the band gap and the permittivities, and pydefect 0.10.1 for the correction", "known_error": "This sort of defect wasn't checked systematically, but donors' levels deeper than 0.1 eV were 0.3 eV from measured ones on average, and anion vacancies' 0.5 eV; it binds localised holes less deeply than our study in r²SCAN, by up to 2 eV in the widest gaps; those tests had no larger supercell and no relaxation in the hybrid."}, "notes": ["This Sr has no valence electron left to give once the defect's charge is −1, so at +1 the further holes are on the host's atoms. Only the nearest neighbours are listed, so longer bonds may be left out. An element's sites are numbered in the order in which the structure lists them.", "The remaining notes are on the crystal's structure and ground state.", "The gap in r²SCAN is typically 20 to 30% too narrow, by our tests."], "caution": "Some of these results are doubtful; see the notes after them.", "structure": {"cell": {"a": 10.072, "b": 3.409, "c": 11.92}, "sites": [["Sr", "4c", 0.2472, 0.25, 0.1496], ["Y", "4c", 0.0769, 0.25, 0.3879], ["Y", "4c", 0.0771, 0.25, 0.8895], ["O", "4c", 0.075, 0.25, 0.5773], ["O", "4c", 0.2886, 0.25, 0.8249], ["O", "4c", 0.3742, 0.25, 0.5199], ["O", "4c", 0.4853, 0.25, 0.2839]], "relaxed_in": "r²SCAN", "starting_structure": "a measured one from the Crystallography Open Database"}, "values": {"host_band_gap_eV": 5.34, "stable_charges": [1, 0, -1], "further_charges_may_be_stable": true, "transition_levels": [{"charges": "+1/0", "above_valence_band_eV": 0.56, "below_conduction_band_eV": 4.78}, {"charges": "0/-1", "above_valence_band_eV": 0.63, "below_conduction_band_eV": 4.71}], "capture_of_a_carrier": {"charge_before": 0, "captures": "electron", "zero_phonon_line_eV": 4.71, "relaxation_energy_eV": 1.04, "mean_phonon_energy_meV": 49, "huang_rhys_factor": 21.0, "classical_barrier_to_nonradiative_capture_eV": 3.25, "emission_peak_if_radiative_eV": 3.67, "emission_width_at_300_K_eV": 0.62}}, "ground_state": {"method": "r²SCAN", "program": "our DFT code", "energy_above_hull_meV_per_atom": 0, "magnetic_order": "none"}, "notes_on_the_results": {"notes": ["Charges from +3 to −1 were calculated, in a supercell of 84 atoms whose images lie 10.1 Å apart. There, at one mean-value k-point, away from Γ, VASP relaxed 61 defect structures with PBEsol, and then, with r²SCAN, the best at each charge that the defect held. A relaxation stops, often at its first step in the second functional, once it is predicted to gain under 4 meV more in the first or 8 meV in the second, and that gain is counted. One that runs out of steps may have up to 50 meV left. The size correction (after Kumagai and Oba) uses a static permittivity of 17 to 22 by axis. Each of two sites of Y had its own search through the charges. The numbers here are for the site Y1, on which the defect costs least in r²SCAN, to within 0.05 eV, at a charge of 0.", "VASP then relaxed the perfect cell and five of the defect's structures in HSE06, on the same lattice. The perfect cell's atoms moved by up to 0.02 Å, which gained 0.03 eV, and the defect's structures were given the same moves beforehand. The valence-band top is the perfect cell's highest level, moved by r²SCAN's step from its k-point to the true top. The gap of 5.34 eV is HSE06's by our DFT code on r²SCAN's structure, plus the 0.03 eV by which relaxing widened it at the cell's k-point.", "With r²SCAN, VASP also relaxed the states that are stable or nearly so in a larger supercell, of 168 atoms whose images lie 14.4 Å apart, and corrected them likewise. That changed their energies by +0.01 eV at +1, −0.02 eV at 0 and −0.02 eV at −1. HSE06 wasn't run in that cell, and its energies at those charges are given the same changes.", "As the Fermi level rises through the gap, the defect's charge goes from +1 to 0, then −1. (+1/0) lies 0.56 eV above the valence-band top and 4.78 eV below the conduction-band bottom. (0/−1) lies 0.63 eV above the valence-band top and 4.71 eV below the conduction-band bottom.", "Counting from the valence-band top, the study from r²SCAN's energies, in HSE06's gap of 5.31 eV on r²SCAN's structure, has (0/−1) at 1.05 eV. That study's energy at a charge of 0 isn't plain r²SCAN's, whose self-interaction tends to spread a carrier. The trapped hole's energy is taken from its orbital, as calculated in the same structure without that carrier.", "At a charge of −1, it has 6 O at 2.42 to 2.54 Å, where Y had 6 O at 2.24 to 2.32 Å. At a charge of 0, with one unpaired electron and 68% of the atoms' spin on one O, it has 6 O at 2.37 to 2.53 Å, where Y had 6 O at 2.24 to 2.32 Å. At a charge of +1, it has 7 O at 2.35 to 2.86 Å, where Y had 6 O at 2.24 to 2.32 Å, and lies 0.5 Å off the site, and one O atom has moved 1.1 Å off its site, and two O have formed a bond of 1.51 Å.", "The defect's own relaxation in HSE06 gained 0.18 eV at +2, 0.03 eV at +1, 0.01 eV at 0 and 0.00 eV at −1. With self-interaction taken out, the study in r²SCAN traps a hole 1.05 eV from the valence-band top, at a charge of 0. Methods can differ by half an eV or more on such a carrier, even on one structure.", "At a charge of 0 the defect can capture an electron from the conduction-band bottom, which frees 4.71 eV. The atoms then move, by 2.5 amu^½ Å in mass-weighted distance, and give 1.04 eV to phonons, so the emission peaks at 3.67 eV. Of that relaxation, 0.34 eV is the correction for the cell's size, mostly for the ions' polarisation beyond it. The motion and its forces are only those within the cell. By the forces that set off that motion, the phonons' mean energy is 49 meV, and so the Huang–Rhys factor is 21. That makes the band 0.53 eV wide at half its height in the cold, and 0.62 eV at 300 K. The two states' parabolas cross 3.3 eV up, which is the classical barrier to capture without light. Any error in HSE06's gap passes into these energies. Stiff modes rule the phonons' mean energy, so the Huang–Rhys factor is a lower bound. In our one test, HSE06 put the emission of C in GaN 0.6 eV too low.", "At a charge of +3 at least one starting structure didn't settle, or rearranged the whole cell, and is left out.", "The levels on the other site are only for information, and are from r²SCAN's energies in the first supercell, counted from HSE06's valence-band top. On Y2 it costs 0.38 eV more in mid-gap, and has (0/−1) at 1.01 eV.", "No starting structure put a second hole into the first one's distortion, so a state with two may lie lower than any here, which would deepen its level or add one.", "The charge 0 is stable by only 0.03 eV, which is within this method's error, so it may not be stable at all. In the study in r²SCAN, the last hole at a charge of +1 is bound hardly more deeply, if at all, than one that traps itself in the perfect crystal, which gains 0.48 eV with its self-interaction avoided. So it may belong or pass to the host, and that charge may not be stable. HSE06 often makes so wide a gap too narrow, by a few tenths of an eV or, in the widest, by over 2 eV, so levels may lie further from one edge or both than is given, and one just inside the true gap may be missed."]}, "run_times": {"this_property": ["Our DFT code, r²SCAN single point (28 atoms, 24 k-points): 5 s on 16 vCPUs (AMD EPYC).", "Our DFT code, HSE06 single point with band energies (28 atoms, 12 k-points, bands at 5 k-points): 2.6 min on 16 vCPUs (AMD EPYC).", "Our DFT code, r²SCAN single point with band energies (28 atoms, 48 k-points, bands at 4 k-points): 25 s on 4 vCPUs (Intel Xeon 6975P-C).", "Our DFT code, r²SCAN DFPT Γ-point phonons, permittivity and Born charges with their ground state (28 atoms, 24 k-points, further k-points of its own for the field's response): 80 s on 16 vCPUs (AMD EPYC).", "pydefect, finite-size charge corrections, 81 runs: 2 to 7 s each on 4 vCPUs, summing to 4.4 min.", "Its runs, timed or not, include those on the perfect crystal, and the semilocal search for the defect's structures."]}}